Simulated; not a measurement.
{"formula": "Y2ScHfN4", "space_group": "P2/m", "property": "orbital make-up of the electronic states", "method": {"name": "r²SCAN, with Löwdin's projections of the states", "program": "our DFT code", "known_error": "In our tests on 61 crystals, our DFT code and VASP agreed within 0.05 eV on a centre and 1 point on a share nine times in ten, but another choice of orbitals often changes a share by 10 to 60% of itself, and typically moves a centre by 0.1 eV, or by 0.3 for an early metal's d and 0.7 for a metal's p."}, "notes": ["Our DFT code projects the states on free atoms' orbitals, made orthogonal by Löwdin's method, and our own script averages over energy, so counts and shares are approximate.", "A shell's centre is the mean energy of the middle 80% of its filled states, over all its element's atoms, and its marks are the means around their 10% and 90% points. Its count includes its share of the bonds, so a formally empty shell has one too.", "What a shell has below the lowest energy that is counted, as in the 2s bands of N, O and F, is left out, so its count can be short.", "Energies are from the Fermi level, and states are counted down to −12 eV. A shell may have gaps between its marks, so its centre is a mean and needn't be a level. Weight in a distant band can pull a mark far out, and the centre too.", "Densities of states are of both spins, and are converged to about 5%, except beside narrow peaks and in dips. Those at the Fermi level are averaged over about 0.1 eV, so beside a steep edge they take in its tail.", "The rest of the states lies in shells that aren't named, such as most elements' outer s, or in no orbital, as between the atoms. Most metals' empty p shells aren't projected on, so their neighbours' counts and shares take in part of that weight.", "The d shells of Y and Sc are wide enough to take in part of the neighbours' states, so their weight in the filled states and at the Fermi level can be too high.", "These states are calculated without spin–orbit coupling, which would split Hf 5d."], "structure": {"cell": {"a": 5.725, "b": 3.308, "c": 5.772, "beta": 109.24}, "sites": [["Y", "1a", 0, 0, 0], ["Y", "1e", 0.5, 0.5, 0], ["Sc", "1f", 0, 0.5, 0.5], ["Hf", "1g", 0.5, 0, 0.5], ["N", "2m", 0.2486, 0, 0.7306], ["N", "2n", 0.2611, 0.5, 0.2714]], "relaxed_in": "r²SCAN", "starting_structure": "a calculated one from the Alexandria database"}, "values": {"filled_shells": {"Y 4d": {"electrons_per_atom": 1.6, "centre_eV": -3.91, "lower_mark_eV": -5.7, "upper_mark_eV": -1.2}, "Sc 3d": {"electrons_per_atom": 1.4, "centre_eV": -3.79, "lower_mark_eV": -5.4, "upper_mark_eV": -1.5}, "Hf 5d": {"electrons_per_atom": 2.1, "centre_eV": -4.39, "lower_mark_eV": -5.8, "upper_mark_eV": -1.7}, "N 2p": {"electrons_per_atom": 4.2, "centre_eV": -4.08, "lower_mark_eV": -5.6, "upper_mark_eV": -2.9}}, "states_at_the_fermi_level_per_eV_per_atom": 0.14, "mean_states_per_eV_per_atom_in_ranges_from_the_fermi_level": {"−1.5 to 0 eV": 0.083, "−0.3 to 0 eV": 0.13, "0 to 0.3 eV": 0.17, "0 to 1.5 eV": 0.24}, "shares_at_the_fermi_level_percent": {"Y 4d": 40, "Hf 5d": 22, "N 2p": 18, "Sc 3d": 18, "the rest": 2}, "states_at_the_fermi_level_per_eV_per_atom_of_its_element": {"Y 4d": 0.23, "Sc 3d": 0.2, "Hf 5d": 0.25, "N 2p": 0.051}}, "ground_state": {"method": "r²SCAN", "program": "our DFT code", "energy_above_hull_meV_per_atom": 20, "magnetic_order": "none"}, "notes_on_the_results": {"notes": ["Within 1.5 eV of the Fermi level the density of states, per eV and atom and averaged over about 0.1 eV, is highest (0.35) at the upper end of that range. Within 1.5 eV of the Fermi level it is lowest (0.015) at the lower end of that range."]}, "run_times": {"this_property": ["Our DFT code, r²SCAN single point with density of states (8 atoms, 539 k-points, 2,880-point k-mesh for the density of states): 27 s on 16 vCPUs (AMD EPYC)."]}}